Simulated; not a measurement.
{"formula": "SrPd2", "space_group": "Fd-3m", "property": "Bader charges", "method": {"name": "r²SCAN, with Bader's analysis of the density", "program": "our DFT code", "known_error": "In our tests on over 100 crystals, our DFT code's and VASP's mean charges of an element differed by 0.01 e in the median, and by about 0.3 e at most, in perchlorates, where our DFT code's match a calculation with all the electrons."}, "notes": ["A Bader charge is not an oxidation state: in a salt it's usually smaller, and in an alloy it also counts how the atoms share the space.", "Our own script averages the atoms' charges, and gives any maximum of the density on a bond between two like atoms of a non-metal or metalloid to those atoms.", "Electrons between the atoms, as in an electride, count as an atom's unless the density has a maximum there."], "structure": {"origin_choice": 2, "cell": {"a": 7.857}, "sites": [["Sr", "8a", 0.125, 0.125, 0.125], ["Pd", "16d", 0.5, 0.5, 0.5]], "relaxed_in": "r²SCAN", "starting_structure": "a measured one from the Crystallography Open Database"}, "values": {"mean_charges_e": {"Sr": 1.33, "Pd": -0.66}, "mean_basin_volumes_Å3": {"Sr": 17.8, "Pd": 21.4}}, "ground_state": {"method": "r²SCAN", "program": "our DFT code", "energy_above_hull_meV_per_atom": 0, "magnetic_order": "none"}, "run_times": {"this_property": ["Our DFT code, r²SCAN single point with Bader charges (6 atoms, 9×9×9 k-mesh): 4 s on 4 vCPUs (AMD EPYC)."]}}